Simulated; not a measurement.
{"formula": "Mn2FeSbO6", "space_group": "P2_1/c", "property": "infrared spectrum", "method": {"name": "r²SCAN+U (U = 1.7 eV on Mn and 2.5 eV on Fe), from the harmonic vibrations at Γ and the Born charges, with those charges from Berry phases, and with the electronic permittivity in HSE06", "program": "dft", "known_error": "In our tests of r²SCAN on 200 measured infrared and Raman lines of 41 crystals, half of the frequencies were within 1.6% and nine in ten within 7%, soft ones worst, but no intensity was compared with a measurement; none of those tests was on a magnet."}, "notes": ["By symmetry, the optical modes are 12Ag + 12Bg, seen in Raman spectra alone; and 17Au + 16Bu, seen in infrared spectra alone.", "Only a few kinds of bond are examined in naming a mode's motion, so it may also stretch others.", "The magnetic order has less symmetry than the atoms, and the modes are averaged over its domains, so any splitting that it causes is left out.", "The lines are at their harmonic, transverse frequencies. Stability away from Γ wasn't calculated. Intensities are areas, averaged over directions and for a mole of the formula as it's written. A relative one has the largest as 100, and is null where symmetry forbids the line. Brackets give the direction of the field that is absorbed. Only the main shares of the kinetic energy are given.", "The values leave out spin–orbit coupling.", "The remaining notes are on the crystal's structure and ground state.", "A real form can lie above another if it is made at high pressure or temperature. DFT can also misrank two forms, as r²SCAN puts rutile above anatase, and hcp Co above bcc.", "In our tests on oxides, the gap in r²SCAN with a U missed measured ones by 0.5 eV on average, and was about as often too wide as too narrow.", "r²SCAN+U can choose the wrong magnetic order, or give one to a crystal that really has none."], "caution": "Some of these results are doubtful; see the notes after them.", "structure": {"cell": {"a": 5.24, "b": 5.396, "c": 9.255, "beta": 124.11}, "sites": [["Mn", "4e", 0.2337, 0.0491, 0.7464], ["Fe", "2a", 0, 0, 0], ["Sb", "2d", 0.5, 0, 0.5], ["O", "4e", 0.128, 0.19, 0.4398], ["O", "4e", 0.2478, 0.6946, 0.4322], ["O", "4e", 0.3766, 0.0581, 0.2552]], "relaxed_in": "r²SCAN+U (U = 1.7 eV on Mn and 2.5 eV on Fe)", "starting_structure": "a calculated one from the Materials Project"}, "values": {"infrared_active_lines": 33, "strongest_line_cm-1": 391, "its_intensity_km_per_mol": 1095, "total_intensity_km_per_mol": 8644, "highest_polar_longitudinal_frequency_cm-1": 734, "lines": [{"frequency_cm-1": 46, "symmetry": "Bu (⊥ b)", "relative_intensity": 41, "raman_active": false, "kinetic_energy": "O 59%, Mn 21%, Sb 18%"}, {"frequency_cm-1": 94, "symmetry": "Au (∥ b)", "relative_intensity": 4, "raman_active": false, "kinetic_energy": "Sb 37%, Mn 33%, O 29%"}, {"frequency_cm-1": 123, "symmetry": "Au (∥ b)", "relative_intensity": 4, "raman_active": false, "kinetic_energy": "Mn 44%, Fe 29%, O 26%"}, {"frequency_cm-1": 127, "symmetry": "Ag", "relative_intensity": null, "raman_active": true, "kinetic_energy": "Mn 70%, O 30%"}, {"frequency_cm-1": 132, "symmetry": "Ag", "relative_intensity": null, "raman_active": true, "kinetic_energy": "Mn 74%, O 26%"}, {"frequency_cm-1": 134, "symmetry": "Bu (⊥ b)", "relative_intensity": 9, "raman_active": false, "kinetic_energy": "Mn 70%"}, {"frequency_cm-1": 151, "symmetry": "Au (∥ b)", "relative_intensity": 2, "raman_active": false, "kinetic_energy": "Mn 75%"}, {"frequency_cm-1": 156, "symmetry": "Bg", "relative_intensity": null, "raman_active": true, "kinetic_energy": "Mn 78%, O 22%"}, {"frequency_cm-1": 158, "symmetry": "Bu (⊥ b)", "relative_intensity": 11, "raman_active": false, "kinetic_energy": "Sb 38%, Fe 31%, Mn 23%"}, {"frequency_cm-1": 162, "symmetry": "Au (∥ b)", "relative_intensity": 0, "raman_active": false, "kinetic_energy": "Sb 48%, Fe 41%"}, {"frequency_cm-1": 170, "symmetry": "Ag", "relative_intensity": null, "raman_active": true, "kinetic_energy": "Mn 69%, O 31%"}, {"frequency_cm-1": 174, "symmetry": "Bg", "relative_intensity": null, "raman_active": true, "kinetic_energy": "Mn 61%, O 39%"}, {"frequency_cm-1": 184, "symmetry": "Bu (⊥ b)", "relative_intensity": 21, "raman_active": false, "kinetic_energy": "Mn 50%, O 28%"}, {"frequency_cm-1": 195, "symmetry": "Au (∥ b)", "relative_intensity": 4, "raman_active": false, "kinetic_energy": "Mn 52%, Sb 20%, O 15%"}, {"frequency_cm-1": 200, "symmetry": "Au (∥ b)", "relative_intensity": 0, "raman_active": false, "kinetic_energy": "O 54%, Fe 26%, Sb 17%"}, {"frequency_cm-1": 206, "symmetry": "Bg", "relative_intensity": null, "raman_active": true, "kinetic_energy": "Mn 71%, O 29%"}, {"frequency_cm-1": 210, "symmetry": "Bu (⊥ b)", "relative_intensity": 48, "raman_active": false, "kinetic_energy": "Fe 65%, O 16%"}, {"frequency_cm-1": 210, "symmetry": "Bg", "relative_intensity": null, "raman_active": true, "kinetic_energy": "Mn 65%, O 35%"}, {"frequency_cm-1": 217, "symmetry": "Au (∥ b)", "relative_intensity": 4, "raman_active": false, "kinetic_energy": "Fe 31%, O 31%, Sb 24%"}, {"frequency_cm-1": 245, "symmetry": "Bu (⊥ b)", "relative_intensity": 57, "raman_active": false, "kinetic_energy": "Fe 43%, O 40%"}, {"frequency_cm-1": 255, "symmetry": "Ag", "relative_intensity": null, "raman_active": true, "kinetic_energy": "Mn 55%, O 45%"}, {"frequency_cm-1": 264, "symmetry": "Bg", "relative_intensity": null, "raman_active": true, "kinetic_energy": "O 93%"}, {"frequency_cm-1": 267, "symmetry": "Bu (⊥ b)", "relative_intensity": 4, "raman_active": false, "kinetic_energy": "Fe 33%, Sb 24%, O 24%"}, {"frequency_cm-1": 269, "symmetry": "Ag", "relative_intensity": null, "raman_active": true, "kinetic_energy": "O 78%, Mn 22%"}, {"frequency_cm-1": 271, "symmetry": "Au (∥ b)", "relative_intensity": 28, "raman_active": false, "kinetic_energy": "O 70%, Fe 17%"}, {"frequency_cm-1": 284, "symmetry": "Au (∥ b)", "relative_intensity": 51, "raman_active": false, "kinetic_energy": "Fe 56%, O 32%"}, {"frequency_cm-1": 297, "symmetry": "Bu (⊥ b)", "relative_intensity": 2, "raman_active": false, "kinetic_energy": "Sb 34%, O 29%, Fe 27%"}, {"frequency_cm-1": 311, "symmetry": "Ag", "relative_intensity": null, "raman_active": true, "kinetic_energy": "O 95%"}, {"frequency_cm-1": 316, "symmetry": "Au (∥ b)", "relative_intensity": 35, "raman_active": false, "kinetic_energy": "O 34%, Sb 27%, Fe 22%"}, {"frequency_cm-1": 324, "symmetry": "Bu (⊥ b)", "relative_intensity": 0, "raman_active": false, "kinetic_energy": "O 35%, Mn 26%, Fe 20%"}, {"frequency_cm-1": 332, "symmetry": "Bg", "relative_intensity": null, "raman_active": true, "kinetic_energy": "O 92%"}, {"frequency_cm-1": 336, "symmetry": "Au (∥ b)", "relative_intensity": 34, "raman_active": false, "kinetic_energy": "O 31%, Sb 29%, Fe 23%"}, {"frequency_cm-1": 380, "symmetry": "Au (∥ b)", "relative_intensity": 9, "raman_active": false, "kinetic_energy": "O 87%"}, {"frequency_cm-1": 381, "symmetry": "Bu (⊥ b)", "relative_intensity": 64, "raman_active": false, "kinetic_energy": "O 69%, Sb 17%"}, {"frequency_cm-1": 391, "symmetry": "Bu (⊥ b)", "relative_intensity": 100, "raman_active": false, "kinetic_energy": "O 74%, Sb 15%"}, {"frequency_cm-1": 400, "symmetry": "Bg", "relative_intensity": null, "raman_active": true, "kinetic_energy": "O 96%"}, {"frequency_cm-1": 416, "symmetry": "Ag", "relative_intensity": null, "raman_active": true, "kinetic_energy": "O 97%"}, {"frequency_cm-1": 427, "symmetry": "Bu (⊥ b)", "relative_intensity": 55, "raman_active": false, "kinetic_energy": "O 77%"}, {"frequency_cm-1": 441, "symmetry": "Au (∥ b)", "relative_intensity": 8, "raman_active": false, "kinetic_energy": "O 81%"}, {"frequency_cm-1": 443, "symmetry": "Ag", "relative_intensity": null, "raman_active": true, "kinetic_energy": "O 99%"}, {"frequency_cm-1": 459, "symmetry": "Ag", "relative_intensity": null, "raman_active": true, "kinetic_energy": "O 99%"}, {"frequency_cm-1": 466, "symmetry": "Bg", "relative_intensity": null, "raman_active": true, "kinetic_energy": "O 97%"}, {"frequency_cm-1": 468, "symmetry": "Bu (⊥ b)", "relative_intensity": 0, "raman_active": false, "kinetic_energy": "O 96%"}, {"frequency_cm-1": 486, "symmetry": "Bg", "relative_intensity": null, "raman_active": true, "kinetic_energy": "O 99%"}, {"frequency_cm-1": 520, "symmetry": "Au (∥ b)", "relative_intensity": 7, "raman_active": false, "kinetic_energy": "O 89%"}, {"frequency_cm-1": 521, "symmetry": "Ag", "relative_intensity": null, "raman_active": true, "kinetic_energy": "O 100%", "motion": "stretches Sb–O"}, {"frequency_cm-1": 549, "symmetry": "Ag", "relative_intensity": null, "raman_active": true, "kinetic_energy": "O 100%", "motion": "stretches Sb–O"}, {"frequency_cm-1": 550, "symmetry": "Bg", "relative_intensity": null, "raman_active": true, "kinetic_energy": "O 100%", "motion": "stretches Sb–O"}, {"frequency_cm-1": 569, "symmetry": "Au (∥ b)", "relative_intensity": 4, "raman_active": false, "kinetic_energy": "O 88%", "motion": "stretches Sb–O"}, {"frequency_cm-1": 582, "symmetry": "Bu (⊥ b)", "relative_intensity": 41, "raman_active": false, "kinetic_energy": "O 95%", "motion": "stretches Sb–O"}, {"frequency_cm-1": 597, "symmetry": "Bu (⊥ b)", "relative_intensity": 8, "raman_active": false, "kinetic_energy": "O 93%", "motion": "stretches Sb–O"}, {"frequency_cm-1": 606, "symmetry": "Au (∥ b)", "relative_intensity": 81, "raman_active": false, "kinetic_energy": "O 94%", "motion": "stretches Sb–O and Fe–O"}, {"frequency_cm-1": 631, "symmetry": "Au (∥ b)", "relative_intensity": 2, "raman_active": false, "kinetic_energy": "O 94%", "motion": "stretches Sb–O"}, {"frequency_cm-1": 642, "symmetry": "Bg", "relative_intensity": null, "raman_active": true, "kinetic_energy": "O 98%", "motion": "stretches Sb–O and Fe–O"}, {"frequency_cm-1": 644, "symmetry": "Bu (⊥ b)", "relative_intensity": 47, "raman_active": false, "kinetic_energy": "O 95%", "motion": "stretches Sb–O and Fe–O"}, {"frequency_cm-1": 707, "symmetry": "Bg", "relative_intensity": null, "raman_active": true, "kinetic_energy": "O 100%", "motion": "stretches Sb–O and Fe–O"}, {"frequency_cm-1": 707, "symmetry": "Ag", "relative_intensity": null, "raman_active": true, "kinetic_energy": "O 100%", "motion": "stretches Sb–O and Fe–O"}]}, "ground_state": {"method": "r²SCAN+U", "program": "dft", "energy_above_hull_meV_per_atom": 40, "magnetic_order": "antiferromagnetic"}, "notes_on_the_results": {"notes": ["The field's k-mesh was a little too coarse. So HSE06's response is corrected by half of the change that PBEsol+U shows from that mesh to a converged one, since HSE06's electronic permittivity changed by about that share in our tests. Uncorrected, the mean electronic permittivity is 4.71. In our tests HSE06's electronic permittivity was 5% below the measured one in MnO, and 7 to 25% below PBEsol+U's in four oxides.", "The second strongest line, at 606 cm⁻¹, is 81% as strong as the strongest, so a small error could make them change places.", "The Born charges, as means over directions and each element's atoms, are 2.44 for Mn, 4.10 for Fe, 5.15 for Sb and −2.35 for O. A line's dipole needn't follow from the mean Born charges, since their principal values run from −3.34 to −1.76 for O.", "The polar mode at 46 cm⁻¹ is so soft that a small error in the forces would move it far.", "The remaining notes are on the crystal's structure and ground state.", "The crystal lies 40 meV per atom above another structure of this formula, one from the Materials Project in space group R3.", "In rougher runs, whose k-points may differ, another magnetic order has nearly the lowest one's energy, and a gap in r²SCAN+U that is about 0.3 eV narrower."]}, "run_times": {"this_property": ["r²SCAN+U finite-difference Γ-point phonons with their ground state (40 atoms, 36 k-points, spin-polarised): 2.1 h on 16 vCPUs (AMD EPYC).", "r²SCAN+U single point with Berry-phase polarisation, 61 runs (40 atoms, 4×4×4 k-mesh, spin-polarised): 4.3 to 11 min each on 16 vCPUs, summing to 7.0 h.", "HSE06 single point (40 atoms, 12 k-points, spin-polarised): 74 s on 16 vCPUs (AMD EPYC).", "HSE06 DFPT permittivity and Born charges with their ground state (40 atoms, 12 k-points, spin-polarised): 48 min on 32 vCPUs (AMD EPYC).", "PBEsol+U single point, 2 runs (40 atoms, spin-polarised): 15 s (3×3×3 k-mesh) and 35 s (96 k-points) on 16 vCPUs (AMD EPYC).", "PBEsol+U single point with band energies, 2 runs (40 atoms, 96 k-points, spin-polarised): 78 s (bands at 14 k-points) and 88 s (bands at 68 k-points) on 16 vCPUs.", "PBEsol+U DFPT permittivity and Born charges with their ground state (40 atoms, 12 k-points, spin-polarised): 6.1 min on 16 vCPUs (AMD EPYC).", "PBEsol+U DFPT permittivity and Born charges with their ground state (40 atoms, 36 k-points, 4×4×4 k-mesh for the field's response in a reduced basis, spin-polarised): 10 min on 32 vCPUs (AMD EPYC).", "Together these used 180 vCPU-hours."]}}